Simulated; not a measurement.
{"formula": "Ag4CdSi2S7", "space_group": "Cc", "property": "point defect", "of": {"defect": "In on Cd's site"}, "method": {"name": "r²SCAN supercell at one k-point, searched from several starting structures in PBEsol, corrected for its size, and set against HSE06's band edges", "program": "VASP 6.6.1, with our DFT code for the band edges and the permittivity, and pydefect 0.10.1 for the correction"}, "notes": ["Charges from +1 to −1 were calculated, in a supercell of 84 atoms whose images lie 10.6 Å apart. There, at one mean-value k-point, away from Γ, VASP relaxed eleven defect structures with PBEsol, and then, with r²SCAN, the best at each charge that the defect held. A relaxation stops, often at its first step in the second functional, once it is predicted to gain under 4 meV more in the first or 8 meV in the second, and that gain is counted. One that runs out of steps may have up to 50 meV left. The size correction (after Kumagai and Oba) uses a static permittivity of 9.4 to 9.5 by axis.", "Only the nearest neighbours are listed, so longer bonds may be left out.", "The remaining notes are on the crystal's structure and ground state.", "r²SCAN puts Cu's and Ag's filled d levels too high, so such a compound's gap is typically 0.6 to 1.1 eV too narrow, and can close."], "caution": "Some of these results are doubtful; see the notes after them.", "values": {"host_band_gap_eV": 2.38, "stable_charges": null, "transition_levels": [{"charges": "+1/0", "above_valence_band_eV": null, "below_conduction_band_eV": null}, {"charges": "0/-1", "above_valence_band_eV": null, "below_conduction_band_eV": null}], "formation_energy_with_fermi_level_at_valence_band_top_eV": {"+1": -0.61, "0": null, "-1": 2.82}, "formation_energy_with_fermi_level_in_mid_gap_eV": null, "growth_for_these_energies": {"favours_the_defect": "most", "chemical_potentials_from_elements_at_0_K_eV": {"In": -1.27, "Cd": -1.22}, "in_equilibrium_with": ["elemental Ag", "solid SiS₂ from the Materials Project", "solid Ag₂CdSiS₄ (structure by analogy)", "solid Ag₂In₂SiS₆ from the Materials Project"]}, "unpaired_electrons": {"+1": 0, "0": 1, "-1": 0}}, "structure": {"cell": {"a": 17.219, "b": 6.712, "c": 10.566, "beta": 93.35}, "sites": [["Ag", "4a", 0, 0.1034, 0], ["Ag", "4a", 0.0675, 0.2875, 0.3618], ["Ag", "4a", 0.219, 0.3033, 0.077], ["Ag", "4a", 0.2705, 0.1688, 0.46], ["Cd", "4a", 0.426, 0.1659, 0.1719], ["Si", "4a", 0.1362, 0.1856, 0.7157], ["Si", "4a", 0.3457, 0.3276, 0.7883], ["S", "4a", 0.0475, 0.3237, 0.8185], ["S", "4a", 0.1088, 0.1121, 0.1717], ["S", "4a", 0.1591, 0.3472, 0.5535], ["S", "4a", 0.2416, 0.1769, 0.8528], ["S", "4a", 0.3173, 0.3661, 0.2633], ["S", "4a", 0.3861, 0.1952, 0.6218], ["S", "4a", 0.4312, 0.2795, 0.9381]], "relaxed_in": "r²SCAN", "starting_structure": "a guess, made by putting other elements into another crystal's structure, and relaxing or resizing it with learned potentials"}, "ground_state": {"method": "r²SCAN", "program": "our DFT code", "energy_above_hull_meV_per_atom": 5, "magnetic_order": "none"}, "notes_on_the_results": {"notes": ["Aligned by the mean electrostatic potential, HSE06's valence-band top lies 0.50 eV below r²SCAN's, and its conduction-band bottom 0.19 eV above r²SCAN's, whose gap is 1.69 eV with the supercell's settings. Unless it is said below, a deep level stays put while those edges move, so its depth changes by that edge's shift.", "The charges' crossing (+1/−1) lies 1.72 eV above the valence-band top.", "At a charge of +1, it has 4 S at 2.47 to 2.50 Å, where Cd had 4 S at 2.53 to 2.59 Å. At a charge of −1, it has 4 S at 2.83 to 2.89 Å and 1 Ag at 3.37 Å, where Cd had 4 S at 2.53 to 2.59 Å, and lies 0.5 Å off the site, and one S atom has moved 0.7 Å away from the defect's site. At a charge of 0 the defect has the localised electron. 37% of its orbital is on one In, with 41% in all on four S nearby. The In's 4 bonds to S, of 2.47 to 2.50 Å, lengthen by 0.19 Å.", "These energies put the crystal 5 meV per atom above its competing phases of other formulas, which is within the functional's error, so it is taken as level with them, which narrows the chemical potentials' range or fixes them.", "The following capture's numbers are only for information, and aren't settled, since the energy of one of its two charges isn't. At a charge of 0 the defect can capture a hole from the valence-band top, which frees 1.54 eV. The atoms then move, by 4.7 amu^½ Å in mass-weighted distance, and give 0.60 eV to phonons, so the emission peaks at 0.93 eV. Of that relaxation, 0.09 eV is the correction for the cell's size, mostly for the ions' polarisation beyond it. The motion and its forces are only those within the cell. By the forces that set off that motion, the phonons' mean energy is 31 meV, and so the Huang–Rhys factor is 20. That makes the band 0.32 eV wide at half its height in the cold, and 0.44 eV at 300 K. The two states' parabolas cross 0.36 eV up, which is the classical barrier to capture without light. Any error in HSE06's gap passes into these energies.", "At a charge of 0 the electron is loosely trapped. In our tests such ones came out up to 1.1 eV deeper than in HSE06, so that charge's energy and levels aren't settled. That charge may be the lowest in mid-gap, so the energy there isn't settled.", "These numbers aren't settled, and are only for information. The charges that came out stable are +1, 0 and −1. With the Fermi level at the valence-band top, the formation energy came out at 0.92 eV at a charge of 0. A localised carrier's energy is from an orbital of the distorted cell without it, and moves with its band edge from r²SCAN to HSE06. Counted from the valence-band top, the runs put the level (+1/0) at 1.54 eV and the level (0/−1) at 1.90 eV. In mid-gap the formation energy came out at 0.57 eV.", "With the Fermi level less than 0.61 eV above the valence-band top its energy is below zero, so it would form until it had pushed the Fermi level back."], "on_the_method": {"known_error": "Twenty donors' levels were 0.15 eV from measured ones on average, but the seven deeper than 0.1 eV were 0.4 off and the worst 1.4; formation energies were 0.5 eV off for Schottky and Frenkel pairs, nearly all in halides, and a like calculation of neutral oxygen vacancies was 0.8 eV off."}}, "run_times": {"this_property": ["Our DFT code, r²SCAN single point (28 atoms, 24 k-points): 44 s on 4 vCPUs (AMD EPYC).", "Our DFT code, HSE06 single point with band energies (28 atoms, 30 k-points, bands at 2 k-points): 7.4 min on 32 vCPUs (AMD EPYC).", "Our DFT code, r²SCAN single point with band energies (28 atoms, 36 k-points, bands at 4 k-points): 16 s on 16 vCPUs (AMD EPYC).", "Our DFT code, r²SCAN DFPT Γ-point phonons, permittivity and Born charges with their ground state (28 atoms, 24 k-points, further k-points of its own for the field's response): 5.5 min on 16 vCPUs (AMD EPYC).", "pydefect, finite-size charge corrections, 15 runs: 2 s each on 4 vCPUs (Intel Xeon), summing to 30 s.", "Its runs, timed or not, include those on the perfect crystal, and any on an element, but not those behind its hull of competing phases."]}}